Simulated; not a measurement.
{"formula": "Rb2PbSn2Se4", "space_group": "C2/m", "property": "refractive index and optical absorption", "method": {"name": "r²SCAN+rVV10 by independent particles, moved to HSE06's gap, without excitons, local fields, phonons or spin–orbit coupling", "program": "dft", "known_error": "In our tests on 54 crystals with direct gaps over 1.2 eV, it missed the refractive index measured below the gap by 3% on average, while Abbe numbers were about a quarter too high, and absorption near the edge was often only half the measured."}, "notes": ["If p, d or f levels of Pb form a band edge, spin–orbit coupling mixes them, which can shrink the spread between polarisations.", "The onsets share the error of HSE06's gap. In our tests on 150 semiconductors to which it gave 1 to 4 eV, HSE06 missed the measured gap by 0.3 eV on average, and was up to about 1 eV too narrow in ionic ones.", "Coordinates of k are in the reciprocal axes of the conventional cell."], "caution": "Some of these results are doubtful; see the notes after them.", "values": {"refractive_index_at_long_wavelengths": 2.98, "electronic_permittivity": 8.95, "refractive_index_at_589_nm": 3.16, "refractive_index_at_589_nm_by_polarisation": {"at 16° from c": 2.85, "along b": 3.67, "at 13° from a": 2.95}, "birefringence_at_long_wavelengths": 0.715, "birefringence_at_589_nm": 0.826, "abbe_number": null, "onset_of_direct_absorption_at_1_per_μm_eV": 1.26, "onset_above_band_gap_eV": 0.11, "onset_of_direct_absorption_at_10_per_μm_eV": 1.91, "direct_absorption_at_589_nm_per_μm": 19, "efficiency_of_an_ideal_solar_cell_0.5_μm_thick_by_direct_absorption_percent": 29.0}, "structure": {"cell": {"a": 17.75, "b": 4.182, "c": 8.802, "beta": 118.62}, "sites": [["Rb", "4i", 0.1138, 0, 0.5357], ["Pb", "2a", 0, 0, 0], ["Sn", "4i", 0.3004, 0, 0.9449], ["Se", "4i", 0.192, 0, 0.2558], ["Se", "4i", 0.4567, 0, 0.2097]], "relaxed_in": "r²SCAN+rVV10", "starting_structure": "a calculated one from the Alexandria database"}, "ground_state": {"method": "r²SCAN+rVV10", "program": "dft", "energy_above_hull_meV_per_atom": 25, "magnetic_order": "none"}, "notes_on_the_results": {"notes": ["Every transition is moved up by 0.23 eV, which makes the least direct gap 1.25 eV, as in HSE06. The band gap in HSE06 is 1.15 eV, and without phonons nothing is absorbed between the two.", "The transition across r²SCAN+rVV10's least direct gap, at a point near k = (0.02, 0.12, 0.49), is allowed: its Kane energy 2|p|²/m is 1.46 eV, as a mean over polarisations.", "Some polarisation reaches 1 per μm at 1.25 eV, and at 1.85 eV all of them do, a spread of 0.60 eV. The first polarisation lies along b and the last at 52° from c, 90° apart.", "Up to 8 eV, the mean ε₂, smoothed by 0.1 eV, has peaks of 6.7 at 2.1 eV and 13 at 4.7 eV.", "Light of 589 nm lies above the direct gap, so the index there is the real part of a complex one, which we haven't tested and which can change fast with the wavelength. The mean index doesn't rise from 656 nm to 486, where it is 3.54 and 2.98, so it has no Abbe number.", "The mean indices, the absorption, its onsets and the efficiency are from n and k averaged over the three principal polarisations, whose permittivities are the eigenvalues of the complex tensor. The electronic permittivity is the mean of those eigenvalues in the static limit, and so needn't be the mean index squared. At 589 nm the three polarisations have indices of 2.89, 2.92 and 3.67, and coefficients 4πk/λ of 0.88, 8.7 and 48 per μm. The principal polarisations aren't all linear here, so their indices differ from those of linear ones, which give the birefringence. The onsets that are given for single polarisations are for linear ones, which needn't be these. Where the polarisations differ much, a real film or powder can be far from their mean, depending on its grains' size and orientation.", "Sunlight (AM1.5G) offers 42.6 mA/cm² above the band gap of 1.15 eV, of which a film 500 nm thick on a mirror, with no reflection at its front, absorbs 37.1 by direct transitions. With only the radiative loss of a perfect absorber with that gap, a film's efficiency would be 29.0%.", "Spin–orbit coupling, which is left out, narrows the least direct gap by 0.10 eV, and may move the onsets by as much.", "The remaining notes are on the crystal's structure and ground state.", "Spin–orbit coupling narrows the gap in r²SCAN+rVV10 little, if at all. In our tests on such compounds of Pb, Bi or Po, that gap was typically 20 to 30% narrower than HSE06's, which may itself be too wide."]}, "run_times": {"this_property": ["HSE06 single point with band energies (9 atoms, 60 k-points, bands at 6 k-points): 21 s on 16 vCPUs (Intel Xeon).", "r²SCAN+rVV10 single point with independent-particle optics (9 atoms, 64 k-points, 32-point k-mesh for the optics, 113 bands, k·p interpolation between the k-points): 61 s on 4 vCPUs (Intel Xeon).", "r²SCAN+rVV10 single point with independent-particle optics (9 atoms, 64 k-points, 1 k-point for the optics, 16 empty bands): 28 s on 4 vCPUs (AMD EPYC).", "Together these used 12 vCPU-minutes."]}}